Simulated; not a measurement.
{"formula": "VP4O12", "space_group": "C2/m", "property": "magnetic ordering temperature, exchange couplings and magnons", "method": {"name": "r²SCAN+U (U = 1 eV on V) fit to collinear orders' energies, with a classical Monte Carlo", "program": "The DFT code and UppASD 6.0.2", "known_error": "On oxides and fluorides with a U it was mostly too low, and came within a quarter of the measured ordering temperature for 7 of 9 in our first test but only 1 of 11 in a second, where it gave 0.1 to 2 times the measured one, and it was far too high for a ferromagnetic iodide."}, "notes": ["These values belong to the calculated collinear order, which may well not be the real one, and another order would have others.", "The couplings are from the energies of collinear orders, with the relaxed crystal held. 13 runs were made, in cells of up to 68 atoms. The k-meshes have 12 to 24 points.", "The model leaves out anisotropy, which can hold a collinear order against a small gain.", "The Curie–Weiss temperature is much rougher than an ordering temperature, and can have the wrong sign where couplings compete.", "A coupling's neighbours are the number of such pairs that an atom of its first site has, on average.", "With the same couplings, quantum spins S would have mean-field and Curie–Weiss temperatures (S + 1)/S times as large as these classical ones.", "With a U the couplings and magnons may still be too strong. Classical spins order too low, which can hide that in the temperature.", "The remaining notes are on the crystal's structure and ground state.", "r²SCAN+U can choose the wrong magnetic order, or give one to a crystal that really has none.", "A U can give moments to a compound with one d electron that really has none, as it does the metal SrVO₃, and VO₂, whose ions really pair."], "caution": "Some of these results are doubtful; see the notes after them.", "structure": {"cell": {"a": 16.829, "b": 12.643, "c": 5.172, "beta": 102.7}, "sites": [["V", "4e", 0.25, 0.25, 0], ["P", "8j", 0.0801, 0.2274, 0.1718], ["P", "8j", 0.195, 0.381, 0.4666], ["O", "4g", 0, 0.2821, 0], ["O", "4i", 0.3266, 0, 0.6128], ["O", "8j", 0.0685, 0.1312, 0.3089], ["O", "8j", 0.1093, 0.3276, 0.368], ["O", "8j", 0.1415, 0.2286, 0.9886], ["O", "8j", 0.2216, 0.374, 0.7619], ["O", "8j", 0.2462, 0.1602, 0.6895]], "relaxed_in": "r²SCAN+U (U = 1 eV on V)", "starting_structure": "a calculated one from the Materials Project"}, "values": {"curie_temperature_K": null, "mean_field_temperature_K": null, "curie_weiss_temperature_K": -2.3, "model_keeps_the_order": false, "magnon_bandwidth_meV": null, "mean_spins_with_what_they_induce_μB": {"V": 1.0}, "chief_couplings": [{"pair": "V–V", "distance_Å": 5.17, "neighbours": 2, "J_meV": -0.3}, {"pair": "V–V", "distance_Å": 6.32, "neighbours": 2, "J_meV": -0.01}, {"pair": "V–V", "distance_Å": 8.17, "neighbours": 4, "J_meV": 0.01}, {"pair": "V–V", "distance_Å": 8.41, "neighbours": 2, "J_meV": -0.01}, {"pair": "V–V", "distance_Å": 8.86, "neighbours": 2, "J_meV": 0.0}]}, "ground_state": {"method": "r²SCAN+U", "program": "dft", "energy_above_hull_meV_per_atom": 38, "magnetic_order": "ferromagnetic", "kind_of_order_is_decided_in_this_method": false}, "notes_on_the_results": {"notes": ["They are fitted to E = −Σ J e·e over pairs of unit vectors, so a positive J favours parallel spins. There are 5 couplings, out to 8.9 Å, which take in those of longer bonds. The fit misses the energies by 0.00 meV per spin, where those energies span 0.64 meV per spin. One of the orders lies 0.63 meV per spin below the calculated order.", "All of one atom's couplings add up to: V −0.60 meV.", "Cooled in UppASD, the model ends in another collinear order, 0.63 meV per spin below this order. In that state the V–V pairs at 5.17 Å that are parallel in this order have a mean cosine of −1.00, and the V–V pairs at 6.32 Å that are parallel in this order have a mean cosine of −1.00.", "In a classical Monte Carlo (UppASD) the cooled state orders at 0.92 K, against 2.5 K in mean field. Since that state isn't the collinear order that was calculated, neither of its temperatures is given as a value.", "The remaining notes are on the crystal's structure and ground state.", "Another structure of this formula, one from the Materials Project in space group Pbcn, lies 19 meV per atom below the crystal.", "The magnetic order is undecided, since the lowest states are too close to rank with confidence.", "The gap depends on the order: in r²SCAN+U and on the same k-points, another state, with opposed spins and no net moment, has a gap that is 0.18 eV wider."]}, "run_times": {"this_property": ["r²SCAN+U single point, 13 runs (spin-polarised): from 17 s (34 atoms, 24 k-points) to 74 s (68 atoms, 18 k-points) on 16 vCPUs, summing to 7.2 min.", "UppASD, classical Heisenberg Monte Carlo temperature scan with the model's ground state (2 spins and 12 couplings per cell, supercells of some thousands of spins): 40 s on 16 vCPUs (AMD EPYC).", "Together these used 2.1 vCPU-hours."]}}